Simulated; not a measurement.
{"formula": "Sc", "space_group": "P6_3/mmc", "property": "magnetic order and moments", "units": {"net spin moment": "μB per formula unit", "spin moment of Sc": "μB"}, "notes": ["An atom's calculated moment is the spin within a sphere whose radius is about 0.4 of its shortest bond. That isn't what is measured: in an ionic crystal it leaves out part of the ion's spin, a tenth in one test. So no difference from a measured moment is worked out.", "The measured volume is a single paper's, mostly at room temperature, and other papers' can differ from it by 1 or 2%.", "A ground state's magnetic order is among collinear orders.", "A ground state's net spin moment is of the spins alone.", "A ground state's spin moment of Sc is of the spin within an atomic sphere.", "A hybrid's magnetic order is among a few collinear orders from r²SCAN's search.", "The starting structure is a measured one from the Crystallography Open Database, with 2 atoms in the primitive cell.", "Each ground state has the lowest of a few collinear magnetic orders, which needn't be the real crystal's.", "A method without structure_from relaxed the crystal itself. Its time sums all of its runs on this crystal, with any search of magnetic orders. A method with structure_from starts from that ground state, whose runs its time leaves out, and so does one with relaxed_again_from, which then relaxes the crystal by its own method. Runs on elements and free atoms, which many crystals share, are mostly left out too. Machines differ, so like runs' times can differ severalfold. K-points are counted before symmetry."], "calculated": {"the local density approximation": [{"method": "LDA", "program": "our DFT code", "values": {"magnetic order": "none", "net spin moment": 0.0, "spin moment of Sc": 0.0}, "volume_above_measured_percent": -9.8, "vCPU_hours": 0.057, "longest_run": "Our DFT code, LDA relaxation (2 atoms, 5,733 k-points, 4 steps): 16 s on 4 vCPUs (Intel Xeon)"}], "GGAs": [{"method": "AM05", "program": "VASP 6.6.1", "values": {"magnetic order": "none", "net spin moment": 0.0, "spin moment of Sc": 0.0}, "volume_above_measured_percent": -4.6}, {"method": "BLYP", "program": "our DFT code", "values": {"magnetic order": "none", "net spin moment": 0.0, "spin moment of Sc": 0.0}, "volume_above_measured_percent": 0.0, "vCPU_hours": 0.12, "longest_run": "Our DFT code, BLYP relaxation (2 atoms, 5,200 k-points, 4 steps): 27 s on 4 vCPUs (Intel Xeon)"}, {"method": "PBE", "program": "our DFT code", "values": {"magnetic order": "none", "net spin moment": 0.0, "spin moment of Sc": 0.0}, "volume_above_measured_percent": -1.4, "vCPU_hours": 0.12, "longest_run": "Our DFT code, PBE relaxation (2 atoms, 2,250 k-points, spin-polarised, 6 steps): 44 s on 4 vCPUs (Intel Xeon)"}, {"method": "PBEsol", "program": "our DFT code", "values": {"magnetic order": "none", "net spin moment": 0.0, "spin moment of Sc": 0.0}, "volume_above_measured_percent": -5.4, "vCPU_hours": 0.13, "longest_run": "Our DFT code, PBEsol relaxation (2 atoms, 2,250 k-points, spin-polarised, 5 steps): 45 s on 4 vCPUs (Intel Xeon)"}, {"method": "revPBE", "program": "our DFT code", "qualified_as": {"magnetic order": "undecided"}, "values": {"magnetic order": "ferromagnetic", "net spin moment": 0.43, "spin moment of Sc": 0.28}, "volume_above_measured_percent": 1.8, "vCPU_hours": 0.14, "longest_run": "Our DFT code, revPBE relaxation (2 atoms, 5,200 k-points, spin-polarised, 4 steps): 23 s on 4 vCPUs (AMD EPYC)"}, {"method": "RPBE", "program": "our DFT code", "qualified_as": {"magnetic order": "undecided"}, "values": {"magnetic order": "ferromagnetic", "net spin moment": 0.47, "spin moment of Sc": 0.31}, "volume_above_measured_percent": 2.9, "vCPU_hours": 0.24, "longest_run": "Our DFT code, RPBE relaxation (2 atoms, 5,200 k-points, spin-polarised, 4 steps): 51 s on 4 vCPUs (Intel Xeon)"}], "GGAs with dispersion forces": [{"method": "BEEF-vdW", "program": "VASP 6.6.1", "qualified_as": {"magnetic order": "undecided"}, "values": {"magnetic order": "ferromagnetic", "net spin moment": 0.48, "spin moment of Sc": 0.31}, "volume_above_measured_percent": -1.4}, {"method": "optB86b-vdW", "program": "VASP 6.6.1", "values": {"magnetic order": "none", "net spin moment": 0.0, "spin moment of Sc": 0.0}, "volume_above_measured_percent": -4.5}, {"method": "optB88-vdW", "program": "VASP 6.6.1", "values": {"magnetic order": "none", "net spin moment": 0.0, "spin moment of Sc": 0.0}, "volume_above_measured_percent": -4.2}, {"method": "PBE+D3", "program": "our DFT code", "values": {"magnetic order": "none", "net spin moment": 0.0, "spin moment of Sc": 0.0}, "volume_above_measured_percent": -6.1, "vCPU_hours": 0.098, "longest_run": "Our DFT code, PBE+D3 relaxation (2 atoms, 2,250 k-points, spin-polarised, 5 steps): 33 s on 4 vCPUs (Intel Xeon)"}, {"method": "rev-vdW-DF2", "program": "VASP 6.6.1", "values": {"magnetic order": "none", "net spin moment": 0.0, "spin moment of Sc": 0.0}, "volume_above_measured_percent": -4.3}, {"method": "revPBE+D3", "program": "our DFT code", "values": {"magnetic order": "none", "net spin moment": 0.0, "spin moment of Sc": 0.0}, "volume_above_measured_percent": -7.4, "vCPU_hours": 0.13, "longest_run": "Our DFT code, revPBE+D3 relaxation (2 atoms, 2,250 k-points, spin-polarised, 8 steps): 60 s on 4 vCPUs (Intel Xeon)"}, {"method": "rVV10", "program": "VASP 6.6.1", "values": {"magnetic order": "none", "net spin moment": 0.0, "spin moment of Sc": 0.0}, "volume_above_measured_percent": -2.6}, {"method": "vdW-DF-cx", "program": "VASP 6.6.1", "values": {"magnetic order": "none", "net spin moment": 0.0, "spin moment of Sc": 0.0}, "volume_above_measured_percent": -5.1}, {"method": "vdW-DF2", "program": "VASP 6.6.1", "values": {"magnetic order": "none", "net spin moment": 0.0, "spin moment of Sc": 0.0}, "volume_above_measured_percent": 0.0}, {"method": "vdW-DF3-opt2", "program": "VASP 6.6.1", "values": {"magnetic order": "none", "net spin moment": 0.0, "spin moment of Sc": 0.0}, "volume_above_measured_percent": -4.9}], "meta-GGAs": [{"method": "LAK", "program": "VASP 6.6.1", "values": {"magnetic order": "ferromagnetic", "net spin moment": 0.67, "spin moment of Sc": 0.44}, "volume_above_measured_percent": 2.9}, {"method": "MS2", "program": "VASP 6.6.1", "notes": ["In our tests on magnetic metals, MS2's runs in VASP on one structure settled in states up to 0.17 eV per atom apart."], "values": {"magnetic order": "ferromagnetic", "net spin moment": 0.59, "spin moment of Sc": 0.39}, "volume_above_measured_percent": -0.7}, {"method": "revTPSS", "program": "VASP 6.6.1", "values": {"magnetic order": "none", "net spin moment": 0.0, "spin moment of Sc": 0.0}, "volume_above_measured_percent": -3.2}, {"method": "r²SCAN", "program": "our DFT code", "values": {"magnetic order": "ferromagnetic", "net spin moment": 0.68, "spin moment of Sc": 0.45}, "volume_above_measured_percent": -0.1, "vCPU_hours": 0.67, "longest_run": "Our DFT code, r²SCAN single point with band energies (2 atoms, 5,600 k-points, bands at 326 k-points, spin-polarised): 42 s on 4 vCPUs (Intel Xeon)"}, {"method": "r²SCAN", "program": "VASP 6.6.1", "values": {"magnetic order": "ferromagnetic", "net spin moment": 0.67, "spin moment of Sc": 0.45}, "volume_above_measured_percent": 0.0}, {"method": "r²SCAN+D3", "program": "our DFT code", "values": {"magnetic order": "ferromagnetic", "net spin moment": 0.68, "spin moment of Sc": 0.45}, "volume_above_measured_percent": -2.2, "vCPU_hours": 0.69, "longest_run": "Our DFT code, r²SCAN+D3 single point (8 atoms, 384 k-points, spin-polarised, light settings): 34 s on 16 vCPUs (AMD EPYC)"}, {"method": "r²SCAN+D4", "program": "our DFT code", "values": {"magnetic order": "ferromagnetic", "net spin moment": 0.68, "spin moment of Sc": 0.45}, "volume_above_measured_percent": -1.0, "vCPU_hours": 0.86, "longest_run": "Our DFT code, r²SCAN+D4 single point (8 atoms, 384 k-points, spin-polarised, light settings): 63 s on 16 vCPUs (Intel Xeon)"}, {"method": "r²SCAN+rVV10", "program": "our DFT code", "values": {"magnetic order": "ferromagnetic", "net spin moment": 0.68, "spin moment of Sc": 0.45}, "volume_above_measured_percent": -1.0, "vCPU_hours": 0.75, "longest_run": "Our DFT code, r²SCAN+rVV10 single point (4 atoms, 784 k-points, spin-polarised, light settings): 72 s on 4 vCPUs (Intel Xeon)"}, {"method": "SCAN", "program": "VASP 6.6.1", "values": {"magnetic order": "ferromagnetic", "net spin moment": 0.65, "spin moment of Sc": 0.45}, "volume_above_measured_percent": -0.3}], "hybrid functionals": [{"method": "B3LYP", "program": "our DFT code", "qualified_as": {"magnetic order": "undecided"}, "notes": ["In a magnetic alloy or element, B3LYP has several states of the d orbitals, and one of lower symmetry may lie below this one. In our tests in HSE06 one did in four of eight such metals, by 0.04 to 0.21 eV per atom. Opposed spins can themselves lower the symmetry and reach such a state, so the difference between the two orders may be off by as much."], "values": {"magnetic order": "ferromagnetic", "net spin moment": 0.71, "spin moment of Sc": 0.47}, "volume_above_measured_percent": 0.5, "vCPU_hours": 8.7, "longest_run": "Our DFT code, B3LYP single point (4 atoms, 576 k-points, spin-polarised): 9.3 min on 16 vCPUs (Intel Xeon)"}, {"method": "HSE06", "program": "our DFT code", "qualified_as": {"magnetic order": "undecided"}, "notes": ["In a magnetic alloy or element, HSE06 has several states of the d orbitals, and one of lower symmetry may lie below this one. In our tests in HSE06 one did in four of eight such metals, by 0.04 to 0.21 eV per atom. Opposed spins can themselves lower the symmetry and reach such a state, so the difference between the two orders may be off by as much."], "values": {"magnetic order": "ferromagnetic", "net spin moment": 0.7, "spin moment of Sc": 0.46}, "volume_above_measured_percent": 0.4, "vCPU_hours": 3.9, "longest_run": "Our DFT code, HSE06 relaxation (4 atoms, 576 k-points, spin-polarised, 4 steps): 5.3 min on 16 vCPUs (AMD EPYC)"}, {"method": "HSE06+D3", "program": "our DFT code", "qualified_as": {"magnetic order": "undecided"}, "notes": ["In a magnetic alloy or element, HSE06+D3 has several states of the d orbitals, and one of lower symmetry may lie below this one. In our tests in HSE06 one did in four of eight such metals, by 0.04 to 0.21 eV per atom. Opposed spins can themselves lower the symmetry and reach such a state, so the difference between the two orders may be off by as much."], "values": {"magnetic order": "ferromagnetic", "net spin moment": 0.71, "spin moment of Sc": 0.46}, "volume_above_measured_percent": -5.5, "vCPU_hours": 5.0, "longest_run": "Our DFT code, HSE06+D3 relaxation (4 atoms, 576 k-points, spin-polarised, 5 steps): 9.7 min on 16 vCPUs (AMD EPYC)"}, {"method": "PBE0", "program": "our DFT code", "qualified_as": {"magnetic order": "undecided"}, "notes": ["In a magnetic alloy or element, PBE0 has several states of the d orbitals, and one of lower symmetry may lie below this one. In our tests in HSE06 one did in four of eight such metals, by 0.04 to 0.21 eV per atom. Opposed spins can themselves lower the symmetry and reach such a state, so the difference between the two orders may be off by as much."], "values": {"magnetic order": "ferromagnetic", "net spin moment": 0.73, "spin moment of Sc": 0.47}, "volume_above_measured_percent": 0.2, "vCPU_hours": 6.0, "longest_run": "Our DFT code, PBE0 relaxation (4 atoms, 576 k-points, spin-polarised, 4 steps): 9.1 min on 16 vCPUs (Intel Xeon)"}, {"method": "r²SCAN0", "program": "our DFT code", "qualified_as": {"magnetic order": "undecided"}, "notes": ["In a magnetic alloy or element, r²SCAN0 has several states of the d orbitals, and one of lower symmetry may lie below this one. In our tests in HSE06 one did in four of eight such metals, by 0.04 to 0.21 eV per atom. Opposed spins can themselves lower the symmetry and reach such a state, so the difference between the two orders may be off by as much."], "values": {"magnetic order": "ferromagnetic", "net spin moment": 0.75, "spin moment of Sc": 0.49}, "volume_above_measured_percent": 0.5, "vCPU_hours": 6.3, "longest_run": "Our DFT code, r²SCAN0 relaxation (4 atoms, 576 k-points, spin-polarised, 4 steps): 9.8 min on 16 vCPUs (AMD EPYC)"}, {"method": "r²SCANh", "program": "our DFT code", "qualified_as": {"magnetic order": "undecided"}, "notes": ["In a magnetic alloy or element, r²SCANh has several states of the d orbitals, and one of lower symmetry may lie below this one. In our tests in HSE06 one did in four of eight such metals, by 0.04 to 0.21 eV per atom. Opposed spins can themselves lower the symmetry and reach such a state, so the difference between the two orders may be off by as much."], "values": {"magnetic order": "ferromagnetic", "net spin moment": 0.75, "spin moment of Sc": 0.5}, "volume_above_measured_percent": 0.1, "vCPU_hours": 3.4, "longest_run": "Our DFT code, r²SCANh relaxation (4 atoms, 576 k-points, spin-polarised, 4 steps): 4.6 min on 16 vCPUs (AMD EPYC)"}]}, "without_a_value": [{"methods": ["HSEsol in our DFT code"], "why": "It gave no result. The electrons did not reach self-consistency."}, {"methods": ["OFR2 in VASP"], "why": "Our set-up doesn't run it."}]}